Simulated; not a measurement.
{"formula": "BiGa2AlSe6", "space_group": "C2/c", "property": "refractive index and optical absorption", "method": {"name": "r²SCAN+rVV10 by independent particles, moved to HSE06's gap, without excitons, local fields, phonons or spin–orbit coupling", "program": "dft", "known_error": "In our tests on 54 crystals with direct gaps over 1.2 eV, it missed the refractive index measured below the gap by 3% on average, while Abbe numbers were about a quarter too high, and absorption near the edge was often only half the measured."}, "notes": ["Local fields would lower the index and the absorption most for light polarised perpendicular to its layers. In our tests on four layered semiconductors, that index less the one within the layers was 0.2 to 0.6 too high, so a large birefringence may be half the real one, and a small one many times too small or of the wrong sign. If p, d or f levels of Bi form a band edge, spin–orbit coupling mixes them, which can brighten a weak or forbidden transition, though not one that parity forbids, and can shrink the spread between polarisations.", "The onsets share the error of HSE06's gap. In our tests on 56 compounds of Tl, Pb or Bi, HSE06 without spin–orbit coupling missed the measured gap by 0.5 eV on average, and was usually too wide.", "Coordinates of k are in the reciprocal axes of the conventional cell.", "The remaining notes are on the crystal's structure and ground state.", "Without spin–orbit coupling, the gap in r²SCAN+rVV10 of a compound of Pb, Bi or Po can be far wider than the real one, as it is in PbTe and Bi₂Te₃.", "With spin–orbit coupling a gap in r²SCAN+rVV10 is usually too narrow, so it needn't be nearer the real one than the gap without."], "caution": "Some of these results are doubtful; see the notes after them.", "structure": {"cell": {"a": 13.702, "b": 13.031, "c": 6.936, "beta": 113.03}, "sites": [["Bi", "4e", 0, 0.0886, 0.25], ["Ga", "8f", 0.0728, 0.4115, 0.1234], ["Al", "4e", 0, 0.8216, 0.25], ["Se", "8f", 0.1229, 0.4275, 0.5077], ["Se", "8f", 0.1279, 0.2489, 0.0686], ["Se", "8f", 0.128, 0.0672, 0.6964]], "relaxed_in": "r²SCAN+rVV10", "starting_structure": "a calculated one from the Alexandria database"}, "values": {"refractive_index_at_long_wavelengths": 2.65, "electronic_permittivity": 7.04, "refractive_index_at_589_nm": 2.94, "refractive_index_at_589_nm_by_polarisation": {"nearly perpendicular to the bc plane": 2.73, "along b": 2.95, "at 3° from c": 3.13}, "birefringence_at_long_wavelengths": 0.24, "birefringence_at_589_nm": 0.392, "abbe_number": null, "onset_of_direct_absorption_at_1_per_μm_eV": 2.37, "onset_above_band_gap_eV": 0.2, "onset_of_direct_absorption_at_10_per_μm_eV": 3.04, "direct_absorption_at_589_nm_per_μm": 0, "efficiency_of_an_ideal_solar_cell_0.5_μm_thick_by_direct_absorption_percent": 13.1}, "ground_state": {"method": "r²SCAN+rVV10", "program": "dft", "energy_above_hull_meV_per_atom": 65, "magnetic_order": "none"}, "notes_on_the_results": {"notes": ["Every transition is moved up by 0.46 eV, which makes the least direct gap 2.32 eV, as in HSE06. The band gap in HSE06 is 2.17 eV, and without phonons nothing is absorbed between the two.", "The transition across r²SCAN+rVV10's least direct gap, at a point near k = (0.47, 0, −0.06), is weak: its Kane energy 2|p|²/m is 0.36 eV, as a mean over polarisations. The first transition at that point whose mean Kane energy is 1 eV or more lies 0.52 eV higher.", "Some polarisation reaches 1 per μm at 2.33 eV, and at 2.75 eV all of them do, a spread of 0.42 eV. The first polarisation lies nearly perpendicular to the ab plane and the last along b, 90° apart.", "Up to 9 eV, the mean ε₂, smoothed by 0.1 eV, has a peak of 11 at 4.0 eV.", "The mean index rises by 0.2932 from 656 to 486 nm, for an Abbe number of 6.6, which doesn't count, since the crystal absorbs at or near those wavelengths.", "Sunlight (AM1.5G) offers 11.1 mA/cm² above the band gap of 2.17 eV, of which a film 500 nm thick on a mirror, with no reflection at its front, absorbs 7.6 by direct transitions. With only the radiative loss of a perfect absorber with that gap, a film's efficiency would be 13.1%.", "Spin–orbit coupling, which is left out, narrows the least direct gap by 0.35 eV, and may move the onsets by as much. The absorption at 589 nm could then be much stronger. A solar cell's efficiency could be far from this one.", "The remaining notes are on the crystal's structure and ground state.", "The ground state's band edges weren't searched for again with spin–orbit coupling, so its gap with that may be too wide."]}, "run_times": {"this_property": ["HSE06 single point with band energies (20 atoms, 18 k-points, bands at 8 k-points): 43 s on 32 vCPUs (AMD EPYC).", "r²SCAN+rVV10 single point with independent-particle optics (20 atoms, 32 k-points, 16-point k-mesh for the optics, 241 bands, k·p interpolation between the k-points): 41 s on 16 vCPUs (AMD EPYC).", "r²SCAN+rVV10 single point with independent-particle optics (20 atoms, 32 k-points, 1 k-point for the optics, 37 empty bands): 25 s on 16 vCPUs (AMD EPYC).", "Together these used 41 vCPU-minutes."]}}